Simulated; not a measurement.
{"formula": "InSn3Te4", "space_group": "P4/mmm", "property": "orbital make-up of the electronic states", "method": {"name": "r²SCAN+rVV10, with Löwdin's projections of the states", "program": "our DFT code", "known_error": "In our tests on 61 crystals, our DFT code and VASP agreed within 0.05 eV on a centre and 1 point on a share nine times in ten, but another choice of orbitals often changes a share by 10 to 60% of itself, and typically moves a centre by 0.1 eV, or by 0.3 for an early metal's d and 0.7 for a metal's p."}, "notes": ["Our DFT code projects the states on free atoms' orbitals, made orthogonal by Löwdin's method, and our own script averages over energy, so counts and shares are approximate.", "A shell's centre is the mean energy of the middle 80% of its filled states, over all its element's atoms, and its marks are the means around their 10% and 90% points. Its count includes its share of the bonds, so a formally empty shell has one too.", "Energies are from the Fermi level, and states are counted down to −17 eV. A shell may have gaps between its marks, so its centre is a mean and needn't be a level. Weight in a distant band can pull a mark far out, and the centre too.", "Densities of states are of both spins, and are converged to about 5%, except beside narrow peaks and in dips. Those at the Fermi level are averaged over about 0.1 eV, so beside a steep edge they take in its tail.", "The rest of the states lies in shells that aren't named, such as most elements' outer s, or in no orbital, as between the atoms.", "These states are calculated without spin–orbit coupling, which would split In 5p, Sn 5p and Te 5p."], "structure": {"cell": {"a": 4.441, "c": 12.666}, "sites": [["In", "1a", 0, 0, 0], ["Sn", "1b", 0, 0, 0.5], ["Sn", "2h", 0.5, 0.5, 0.2505], ["Te", "1c", 0.5, 0.5, 0], ["Te", "1d", 0.5, 0.5, 0.5], ["Te", "2g", 0, 0, 0.2495]], "relaxed_in": "r²SCAN+rVV10", "starting_structure": "a calculated one from the Alexandria database"}, "values": {"filled_shells": {"In 5s": {"electrons_per_atom": 1.5, "centre_eV": -4.58, "lower_mark_eV": -8.0, "upper_mark_eV": -0.5}, "In 5p": {"electrons_per_atom": 1.5, "centre_eV": null, "lower_mark_eV": null, "upper_mark_eV": -1.2}, "Sn 5s": {"electrons_per_atom": 1.9, "centre_eV": -6.39, "lower_mark_eV": -9.5, "upper_mark_eV": -1.1}, "Sn 5p": {"electrons_per_atom": 2.0, "centre_eV": null, "lower_mark_eV": null, "upper_mark_eV": -1.3}, "Te 5s": {"electrons_per_atom": 1.8, "centre_eV": -11.55, "lower_mark_eV": -12.4, "upper_mark_eV": -7.7}, "Te 5p": {"electrons_per_atom": 4.3, "centre_eV": -3.08, "lower_mark_eV": -6.4, "upper_mark_eV": -1.1}}, "states_at_the_fermi_level_per_eV_per_atom": 0.19, "mean_states_per_eV_per_atom_in_ranges_from_the_fermi_level": {"−1.5 to 0 eV": 0.39, "−0.3 to 0 eV": 0.21, "0 to 0.3 eV": 0.24, "0 to 1.5 eV": 0.34}, "shares_at_the_fermi_level_percent": {"Te 5p": 41, "In 5s": 25, "Sn 5p": 14, "In 5p": 8, "Sn 5s": 6, "Te 5s": 3, "the rest": 3}, "states_at_the_fermi_level_per_eV_per_atom_of_its_element": {"In 5s": 0.37, "In 5p": 0.13, "Sn 5s": 0.028, "Sn 5p": 0.071, "Te 5s": 0.011, "Te 5p": 0.15}}, "ground_state": {"method": "r²SCAN+rVV10", "program": "our DFT code", "energy_above_hull_meV_per_atom": 20, "magnetic_order": "none"}, "notes_on_the_results": {"notes": ["Part of In 5p lies far down, among the s bands, which pull its lower mark down to −11.8 eV, and can pull its centre too, which comes out at −4.76 eV, so neither is given as a value.", "Part of Sn 5p lies far down, among the s bands, which pull its lower mark down to −10.8 eV, and can pull its centre too, which comes out at −3.97 eV, so neither is given as a value.", "Within 1.5 eV of the Fermi level the density of states, per eV and atom and averaged over about 0.1 eV, is highest (0.65) at the upper end of that range. Within 1.5 eV of the Fermi level it is lowest (0.071) at +0.65 eV."]}, "run_times": {"this_property": ["Our DFT code, r²SCAN+rVV10 single point with density of states (8 atoms, 192 k-points, 1,350-point k-mesh for the density of states): 21 s on 16 vCPUs (AMD EPYC)."]}}